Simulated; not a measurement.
{"formula": "ZnAlAsS", "space_group": "R3m", "property": "point defect", "of": {"defect": "interstitial H"}, "method": {"name": "r²SCAN supercell at one k-point, searched from several starting structures in PBEsol, corrected for its size, and set against HSE06's band edges", "program": "VASP 6.6.1, with our DFT code for the band edges and the permittivity, and pydefect 0.10.1 for the correction", "known_error": "Hydrogen's levels were 0.07 eV from measured ones on average in eight semiconductors; formation energies were 0.5 eV off for Schottky and Frenkel pairs, nearly all in halides, and a like calculation of neutral oxygen vacancies was 0.8 eV off."}, "notes": ["Charges from +1 to −1 were calculated, in a supercell of 48 atoms whose images lie 10.4 Å apart. There, at one mean-value k-point, away from Γ, VASP relaxed eleven defect structures with PBEsol, and then, with r²SCAN, the best at each charge that the defect held. A relaxation stops, often at its first step in the second functional, once it is predicted to gain under 4 meV more in the first or 8 meV in the second, and that gain is counted. One that runs out of steps may have up to 50 meV left. The size correction (after Kumagai and Oba) uses a static permittivity of 9.5 to 9.9 by axis.", "H₂ is taken as no richer than at 1000 K and 1 bar, and all else is at 0 K. Steam and hydrogen's other gaseous compounds are counted only as solids at 0 K, so in a crystal that hydrogen reduces easily the true formation energy is higher.", "Only its likeliest places were calculated, so a lower one may have been missed. Only the nearest neighbours are listed, so longer bonds may be left out.", "The remaining notes are on the crystal's structure and ground state.", "The gap in r²SCAN is typically 20 to 30% too narrow, by our tests."], "structure": {"cell": {"a": 3.932, "c": 19.068}, "sites": [["Zn", "3a", 0, 0, 0], ["Al", "3a", 0, 0, 0.4972], ["As", "3a", 0, 0, 0.8733], ["S", "3a", 0, 0, 0.3762]], "relaxed_in": "r²SCAN", "starting_structure": "a calculated one from the Alexandria database"}, "values": {"host_band_gap_eV": 2.27, "stable_charges": [1, -1], "transition_levels": [{"charges": "+1/-1", "above_valence_band_eV": 1.07, "below_conduction_band_eV": 1.2}], "formation_energy_with_fermi_level_at_valence_band_top_eV": {"+1": 1.16, "-1": 3.31}, "formation_energy_with_fermi_level_in_mid_gap_eV": 2.17, "growth_for_these_energies": {"favours_the_defect": "most", "chemical_potentials_from_elements_at_0_K_eV": {"H": -0.71}, "in_equilibrium_with": ["H₂ gas at 1000 K and 1 bar"]}}, "ground_state": {"method": "r²SCAN", "program": "our DFT code", "energy_above_hull_meV_per_atom": 3, "magnetic_order": "none"}, "notes_on_the_results": {"notes": ["Aligned by the mean electrostatic potential, HSE06's valence-band top lies 0.27 eV below r²SCAN's, and its conduction-band bottom 0.19 eV above r²SCAN's, whose gap is 1.81 eV with the supercell's settings. Unless it is said below, a deep level stays put while those edges move, so its depth changes by that edge's shift.", "The level (+1/−1) takes more than one electron at once (negative U), and there the charge 0 lies 0.38 eV higher with its hole self-trapped (and its self-interaction taken out).", "At a charge of +1, it has 1 As at 1.54 Å and 1 Al at 1.77 Å. At a charge of −1, it has 1 Zn at 1.83 Å and 1 Al at 1.84 Å.", "The following capture's numbers are only for information, and aren't settled, since one of its two states is never stable. At a charge of 0 the defect can capture an electron from the conduction-band bottom, which frees 1.58 eV. The atoms then move, by 4.2 amu^½ Å in mass-weighted distance, and give 0.80 eV to phonons, so the emission peaks at 0.77 eV. Of that relaxation, 0.08 eV is the correction for the cell's size, mostly for the ions' polarisation beyond it. The motion and its forces are only those within the cell. By the forces that set off that motion, the phonons' mean energy is 66 meV, and so the Huang–Rhys factor is 12. That makes the band 0.54 eV wide at half its height in the cold, and 0.59 eV at 300 K. The two states' parabolas cross 0.19 eV up, which is the classical barrier to capture without light. Any error in HSE06's gap passes into these energies. This capture is at the level (0/−1), 0.69 eV above the valence-band top and 1.58 eV below the conduction-band bottom. That isn't among the levels above, since the state at a charge of 0 misses being stable by 0.38 eV where it comes nearest. In that state the hole traps itself. 28% of its orbital is on one H, with 24% on one As nearby. The H's bond to Zn, of 1.83 Å, lengthens by 0.89 Å, and its bond to Al, of 1.84 Å, lengthens by 0.09 Å. The angle between those two bonds closes from 120° to 105°. Of the atoms that hold it, one As and one H close from 2.84 to 2.32 Å.", "With the Fermi level at the valence-band top, the formation energy is 2.61 eV at a charge of 0. By these runs that charge is never stable."]}, "run_times": {"this_property": ["Our DFT code, r²SCAN single point (4 atoms, 108 k-points): 5 s on 4 vCPUs (AMD EPYC).", "Our DFT code, HSE06 single point (4 atoms, 108 k-points): 8 s on 16 vCPUs (AMD EPYC).", "Our DFT code, r²SCAN single point with band energies (4 atoms, 256 k-points, bands at 4 k-points): 6 s on 4 vCPUs (AMD EPYC).", "Our DFT code, r²SCAN DFPT Γ-point phonons, permittivity and Born charges with their ground state (4 atoms, 196 k-points, further k-points of its own for the field's response): 27 s on 4 vCPUs (AMD EPYC).", "pydefect, finite-size charge corrections, 19 runs: 2 to 4 s each on 4 vCPUs, summing to 47 s.", "Its runs, timed or not, include those on the perfect crystal, and any on an element, but not those behind its hull of competing phases."]}}